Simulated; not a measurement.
{"subject": "Diffusion of La as an interstitial, or on a site beside an interstitial Hf atom, at charge +3, along the (101) twin boundary of HfO2 (monoclinic)", "series": ["Interstitials diffusing along the (101) twin boundary of HfO2 (monoclinic), in which the moving element or its charge changes", "Diffusion of La as an interstitial, or on a site beside an interstitial Hf atom, at charge +3, along grain boundaries of HfO2 (monoclinic), in which the boundary changes"], "method": "Plane-wave PAW r²SCAN, at a cutoff of 540 eV, with no spin–orbit coupling, zero-point energy, tunnelling or entropy. The periodic cell has 240 sites and one defect, 9.5 Å from its images. Its size is fixed, as are the atoms at its second boundary, 16.9 Å away. The perfect crystal's cell has 240 sites, and meshes that are about as dense. A learned potential proposed the defect's forms and the hops between them, some of several atoms at once, within about 4.5 Å of the boundary. An optimiser of ours then relaxed on r²SCAN's forces the forms that might be lowest, and the forms and saddles of the lowest routes, aiming at 0.03 eV/Å, on 2 k-points and with a Gaussian smearing of 0.01 eV. Those runs had no spin. For some lesser hop it found only a path that stays under the route's top, and no saddle. Hops in which atoms pass from site to site in a ring round the cell were left out. Each relaxed hop was traced from end to end, in steps that move no atom by more than about 0.7 Å, so a short one may have no points but its ends and its top. No frequencies were calculated. Each energy is a single point on 2 k-points, with a search for lower electronic states, extrapolated from a smearing of 0.01 eV. In the hybrids that search is the program's lighter one. The other methods are such single points on r²SCAN's deciding structures, on 2 k-points, scaled to their own volume of HfO2: HSE06 (510 eV, lengths × 1), DD-PBE0 (510 eV, lengths × 1.001) and PBEsol (510 eV, lengths × 0.9974). Lengths, charges and moments are r²SCAN's. DD-PBE0 is a dielectric-dependent hybrid, whose share of exact exchange, 0.22, is one over r²SCAN's electronic permittivity of the host. The cell's charge is fixed, on a uniform background, with no correction for its images. Levels are means over the k-points, counted from the perfect crystal's valence edge. One with little share near the defect is the host's. The cell's charge bends the bands, and so shifts them by tenths of an eV or more. A route is a chain of hops that carries La on without end, at least partly along the named direction, and its migration barrier is its highest point over that defect's lowest form. A guest and its vacancy or extra atom travel together, within about half the cell's width, so routes on which they part are left out. Of the host's atoms only Hf was sent from site to site, so forms and routes with antisites weren't sought, though any that turned up count. They could raise or lower the barrier. Each migration barrier counts from the lowest state in its own cell, so where the boundary binds the mover it can have a higher one than the crystal and still carry more.", "known_errors": "In random cases with a gap, a second search, twice as hard and on another potential, changed the easiest direction's value by 0.14 eV on average (10% of the mean value), and by over 0.1 eV in 2 of 12, and the other direction's by 0.05 eV on average (3% of the mean value), and by over 0.1 eV in 1 of 10. In tests, mostly of metals' grain boundaries, a new search in a cell of about twice the area changed the easiest direction's value by 0.15 eV on average (8% of the mean value), and by over 0.1 eV in 7 of 12, and the other direction's by 0.13 eV on average (6% of the mean value), and by over 0.1 eV in 3 of 11. One ordered boundary or interface at 0 K isn't a real one, which is more disordered and has many routes.", "lab_check": "This sort missed its lab check, of migration barriers in oxides. The mean error of r²SCAN was 2.69 eV for 6 measured activation energies, none in HfO₂ (75% of their size, with all of ours too low). Differences between movers in one oxide were off by 2.33 eV, or 166% of their measured size. A measured one can include the cost of forming the defect, which a migration barrier doesn't.", "clean_boundary": {"method": "r²SCAN", "crystal": "monoclinic", "disorientation_deg": 180.0, "energy_J_m2": 0.624, "excess_volume_A": 0.1, "roomiest_hole_radius_A": 2.08, "roomiest_hole_radius_in_the_bulk_A": 2.03, "repeat_in_coincidence_cells": 1, "found_by": "A search of 1,187 trials on interatomic potentials, ranked by the learned PET-MAD, varied the grains' slide, the boundary's number of atoms and its repeat, at the crystal's composition. r²SCAN relaxed the lowest candidates, and this is the lowest of those that ended soundly, or the simplest that ties with it."}, "gap_of_the_perfect_crystal_eV": {"r²SCAN": 4.59, "HSE06": 5.68, "DD-PBE0": 6.15, "PBEsol": 4.0}, "doubts": ["Some of these results are doubtful; see the notes after them."], "in_the_perfect_crystal": [{"defect": "La as an interstitial, or on a site beside an interstitial Hf atom", "searched": {"PET-MAD": {"starts": 173, "forms": 38, "paths": 323}, "r²SCAN": {"forms": 24, "paths": 5, "further_tops_looked_at": 18}}, "forms": [{"form": "A", "La": {"neighbours_A": {"O": [2.24, 2.34, 2.4, 2.43, 2.44, 2.45, 2.49]}, "next_atom_beyond_those_A": 3.45, "Voronoi_volume_A3": 13.0, "from_the_nearest_Hf_site_A": 0.28, "Bader_charge_e": 2.18}, "Hf_atom_farthest_off_a_site": {"neighbours_A": {"O": [2.0, 2.03, 2.04, 2.08, 2.12, 2.13, 2.46]}, "next_atom_beyond_those_A": 2.87, "Voronoi_volume_A3": 8.7, "from_the_nearest_Hf_site_A": 1.93}, "La_to_that_A": 4.2, "host_atoms_well_off_their_sites": 2, "levels": {"r²SCAN": {"highest_filled": {"eV": -0.02, "share_near_the_defect": 0.17}, "lowest_empty": {"eV": 3.99, "share_near_the_defect": 0.69}}, "HSE06": {"highest_filled": {"eV": -0.01, "share_near_the_defect": 0.19}, "lowest_empty": {"eV": 5.03, "share_near_the_defect": 0.7}}}, "over_the_lowest_form_eV": {"r²SCAN": 0.0}}, {"form": "B", "La": {"neighbours_A": {"O": [2.18, 2.2, 2.23, 2.46, 2.48, 2.52, 2.56], "Hf": [2.69]}, "next_atom_beyond_those_A": 3.14, "Voronoi_volume_A3": 12.0, "from_the_nearest_Hf_site_A": 0.61, "Bader_charge_e": 2.01}, "Hf_atom_farthest_off_a_site": {"neighbours_A": {"O": [1.99, 1.99, 2.06, 2.08, 2.1]}, "next_atom_beyond_those_A": 2.4, "Voronoi_volume_A3": 9.0, "from_the_nearest_Hf_site_A": 2.09}, "La_to_that_A": 2.69, "host_atoms_well_off_their_sites": 1, "levels": {"r²SCAN": {"highest_filled": {"eV": -0.02, "share_near_the_defect": 0.02}, "lowest_empty": {"eV": 3.63, "share_near_the_defect": 0.86}}}, "over_the_lowest_form_eV": {"r²SCAN": 0.96}}, {"form": "C", "La": {"neighbours_A": {"O": [2.17, 2.2, 2.29, 2.3, 2.32]}, "next_atom_beyond_those_A": 2.64, "Voronoi_volume_A3": 11.5, "from_the_nearest_Hf_site_A": 2.22, "Bader_charge_e": 1.87}, "levels": {"r²SCAN": {"highest_filled": {"eV": -0.02, "share_near_the_defect": 0.02}, "lowest_empty": {"eV": 3.47, "share_near_the_defect": 0.78}}}, "over_the_lowest_form_eV": {"r²SCAN": 1.56}}, {"form": "D", "La": {"neighbours_A": {"O": [2.11, 2.2, 2.36, 2.45, 2.5, 2.61], "Hf": [2.67]}, "next_atom_beyond_those_A": 2.91, "Voronoi_volume_A3": 12.5, "from_the_nearest_Hf_site_A": 2.07, "Bader_charge_e": 1.96}, "host_atoms_well_off_their_sites": 1, "levels": {"r²SCAN": {"highest_filled": {"eV": -0.04, "share_near_the_defect": 0.02}, "lowest_empty": {"eV": 4.08, "share_near_the_defect": 0.76}}}, "over_the_lowest_form_eV": {"r²SCAN": 1.81}}], "main_hops": [{"hop": 1, "between_forms": ["B", "D"], "atoms_that_move_A": [["La", 2.08]], "La_at_the_top": {"neighbours_A": {"O": [2.12, 2.19, 2.2]}, "next_atom_beyond_those_A": 2.59, "Voronoi_volume_A3": 13.4, "Bader_charge_e": 1.95}, "levels": {"r²SCAN": {"highest_filled": {"eV": -0.04, "share_near_the_defect": 0.03}, "lowest_empty": {"eV": 3.54, "share_near_the_defect": 0.83}}}, "top_over_its_two_ends_eV": {"r²SCAN": [1.51, 0.65]}, "top_over_the_lowest_form_eV": {"r²SCAN": 2.46}}, {"hop": 2, "between_forms": ["D", "C"], "atoms_that_move_A": [["Hf", 1.7]], "Hf_at_the_top": {"neighbours_A": {"O": [1.92, 1.95, 2.05, 2.09, 2.2]}, "next_atom_beyond_those_A": 2.62, "Voronoi_volume_A3": 10.1, "Bader_charge_e": 2.64}, "levels": {"r²SCAN": {"highest_filled": {"eV": -0.03, "share_near_the_defect": 0.03}, "lowest_empty": {"eV": 3.66, "share_near_the_defect": 0.82}}, "HSE06": {"highest_filled": {"eV": -0.03, "share_near_the_defect": 0.03}, "lowest_empty": {"eV": 4.69, "share_near_the_defect": 0.82}}}, "top_over_its_two_ends_eV": {"r²SCAN": [0.73, 0.98]}, "top_over_the_lowest_form_eV": {"r²SCAN": 2.54}}], "lowest_route_in_any_direction": {"hops_in_a_repeat": 8, "repeat_A": 7.28, "highest_hop": 2, "migration_barrier_eV": {"r²SCAN": 2.54, "HSE06": 2.61, "DD-PBE0": 2.61, "PBEsol": 2.36}}}], "at_the_boundary": [{"defect": "La as an interstitial, or on a site beside an interstitial Hf atom", "searched": {"PET-MAD": {"starts": 257, "forms": 93, "paths": 237}, "r²SCAN": {"forms": 39, "paths": 16, "further_tops_looked_at": 18}}, "forms": [{"form": "A", "La": {"height_A": 1.66, "neighbours_A": {"O": [2.26, 2.32, 2.34, 2.37, 2.49, 2.5, 2.73, 2.94]}, "next_atom_beyond_those_A": 3.37, "Voronoi_volume_A3": 13.2, "from_the_nearest_Hf_site_A": 0.32, "Bader_charge_e": 2.17}, "Hf_atom_farthest_off_a_site": {"height_A": 1.41, "neighbours_A": {"O": [1.97, 2.03, 2.08, 2.11, 2.13, 2.21]}, "next_atom_beyond_those_A": 2.7, "Voronoi_volume_A3": 9.3, "from_the_nearest_Hf_site_A": 2.23}, "La_to_that_A": 4.6, "host_atoms_well_off_their_sites": 1, "levels": {"r²SCAN": {"highest_filled": {"eV": 0.31, "share_near_the_defect": 0.0}, "lowest_empty": {"eV": 3.28, "share_near_the_defect": 0.79}}, "HSE06": {"highest_filled": {"eV": 0.34, "share_near_the_defect": 0.0}, "lowest_empty": {"eV": 4.26, "share_near_the_defect": 0.8}}}, "over_the_lowest_form_eV": {"r²SCAN": 0.0}}, {"form": "B", "La": {"height_A": 0.06, "neighbours_A": {"O": [2.28, 2.29, 2.32, 2.36, 2.49, 2.51, 2.53]}, "next_atom_beyond_those_A": 2.84, "Voronoi_volume_A3": 12.5, "from_the_nearest_Hf_site_A": 0.55, "Bader_charge_e": 2.13}, "Hf_atom_farthest_off_a_site": {"height_A": 1.74, "neighbours_A": {"O": [2.0, 2.0, 2.06, 2.07, 2.15, 2.27, 2.52]}, "next_atom_beyond_those_A": 2.85, "Voronoi_volume_A3": 8.9, "from_the_nearest_Hf_site_A": 2.59}, "La_to_that_A": 3.1, "host_atoms_well_off_their_sites": 1, "levels": {"r²SCAN": {"highest_filled": {"eV": 0.3, "share_near_the_defect": 0.0}, "lowest_empty": {"eV": 2.95, "share_near_the_defect": 0.82}}}, "over_the_lowest_form_eV": {"r²SCAN": 0.84}}, {"form": "C", "La": {"height_A": 1.77, "neighbours_A": {"O": [2.22, 2.29, 2.36, 2.37, 2.6, 2.69, 2.72]}, "next_atom_beyond_those_A": 3.05, "Voronoi_volume_A3": 13.5, "from_the_nearest_Hf_site_A": 0.93, "Bader_charge_e": 2.09}, "Hf_atom_farthest_off_a_site": {"height_A": 1.29, "neighbours_A": {"O": [1.99, 2.01, 2.04, 2.06, 2.12, 2.3]}, "next_atom_beyond_those_A": 3.01, "Voronoi_volume_A3": 9.4, "from_the_nearest_Hf_site_A": 2.16}, "La_to_that_A": 3.05, "host_atoms_well_off_their_sites": 1, "levels": {"r²SCAN": {"highest_filled": {"eV": 0.28, "share_near_the_defect": 0.0}, "lowest_empty": {"eV": 3.78, "share_near_the_defect": 0.75}}}, "over_the_lowest_form_eV": {"r²SCAN": 0.97}}, {"form": "D", "La": {"height_A": 1.72, "neighbours_A": {"O": [2.23, 2.26, 2.37, 2.43, 2.59, 2.65, 2.69, 2.81]}, "next_atom_beyond_those_A": 3.33, "Voronoi_volume_A3": 13.1, "from_the_nearest_Hf_site_A": 0.47, "Bader_charge_e": 2.16}, "Hf_atom_farthest_off_a_site": {"height_A": 0.54, "neighbours_A": {"O": [1.97, 1.99, 2.04, 2.16, 2.17, 2.32, 2.4]}, "next_atom_beyond_those_A": 2.81, "Voronoi_volume_A3": 8.9, "from_the_nearest_Hf_site_A": 2.25}, "La_to_that_A": 3.33, "host_atoms_well_off_their_sites": 1, "levels": {"r²SCAN": {"highest_filled": {"eV": 0.28, "share_near_the_defect": 0.0}, "lowest_empty": {"eV": 3.43, "share_near_the_defect": 0.79}}}, "over_the_lowest_form_eV": {"r²SCAN": 1.31}}, {"form": "E", "La": {"height_A": 1.29, "neighbours_A": {"O": [2.22, 2.24, 2.31, 2.44, 2.45, 2.5]}, "next_atom_beyond_those_A": 2.78, "Voronoi_volume_A3": 12.3, "from_the_nearest_Hf_site_A": 2.33, "Bader_charge_e": 1.94}, "levels": {"r²SCAN": {"highest_filled": {"eV": 0.31, "share_near_the_defect": 0.0}, "lowest_empty": {"eV": 3.33, "share_near_the_defect": 0.78}}}, "over_the_lowest_form_eV": {"r²SCAN": 1.33}}, {"form": "F", "La": {"height_A": 1.8, "neighbours_A": {"O": [2.25, 2.29, 2.38, 2.49, 2.52, 2.54, 2.63]}, "next_atom_beyond_those_A": 3.12, "Voronoi_volume_A3": 13.6, "from_the_nearest_Hf_site_A": 0.59, "Bader_charge_e": 2.14}, "Hf_atom_farthest_off_a_site": {"height_A": 0.16, "neighbours_A": {"O": [2.02, 2.03, 2.05, 2.08, 2.1, 2.22, 2.51]}, "next_atom_beyond_those_A": 2.92, "Voronoi_volume_A3": 9.1, "from_the_nearest_Hf_site_A": 1.84}, "La_to_that_A": 3.12, "host_atoms_well_off_their_sites": 6, "levels": {"r²SCAN": {"highest_filled": {"eV": 0.29, "share_near_the_defect": 0.0}, "lowest_empty": {"eV": 3.72, "share_near_the_defect": 0.59}}}, "over_the_lowest_form_eV": {"r²SCAN": 1.93}}, {"form": "G", "La": {"height_A": 0.83, "neighbours_A": {"O": [2.24, 2.31, 2.34, 2.35, 2.36, 2.37]}, "next_atom_beyond_those_A": 2.88, "Voronoi_volume_A3": 12.3, "from_the_nearest_Hf_site_A": 1.96, "Bader_charge_e": 1.98}, "host_atoms_well_off_their_sites": 2, "levels": {"r²SCAN": {"highest_filled": {"eV": 0.27, "share_near_the_defect": 0.0}, "lowest_empty": {"eV": 3.58, "share_near_the_defect": 0.66}}}, "over_the_lowest_form_eV": {"r²SCAN": 2.47}}], "main_hops": [{"hop": 1, "between_forms": ["E", "G"], "atoms_that_move_A": [["O", 1.35], ["O", 1.12], ["Hf", 0.98]], "O_at_the_top": {"height_A": 0.2, "neighbours_A": {"Hf": [1.96, 2.13, 2.19], "O": [2.38, 2.55]}, "next_atom_beyond_those_A": 2.59, "Voronoi_volume_A3": 12.2, "Bader_charge_e": -1.33}, "levels": {"r²SCAN": {"highest_filled": {"eV": 0.31, "share_near_the_defect": 0.0}, "lowest_empty": {"eV": 3.39, "share_near_the_defect": 0.89}}}, "top_over_its_two_ends_eV": {"r²SCAN": [1.25, 0.11]}, "top_over_the_lowest_form_eV": {"r²SCAN": 2.58}}, {"hop": 2, "between_forms": ["C", "E"], "atoms_that_move_A": [["Hf", 1.83], ["La", 1.82]], "La_at_the_top": {"height_A": 2.14, "neighbours_A": {"O": [2.16, 2.33, 2.35, 2.38, 2.5, 2.58, 2.6]}, "next_atom_beyond_those_A": 2.93, "Voronoi_volume_A3": 12.6, "Bader_charge_e": 1.97}, "levels": {"r²SCAN": {"highest_filled": {"eV": 0.27, "share_near_the_defect": 0.0}, "lowest_empty": {"eV": 3.21, "share_near_the_defect": 0.92}}}, "top": "A saddle that converged only to 0.12 eV/Å.", "top_over_its_two_ends_eV": {"r²SCAN": [1.66, 1.31]}, "top_over_the_lowest_form_eV": {"r²SCAN": 2.63}}, {"hop": 3, "between_forms": ["G", "B"], "atoms_that_move_A": [["Hf", 1.61], ["La", 1.42], ["O", 1.23], ["O", 1.0], ["O", 0.96], ["O", 0.91], ["Hf", 0.84]], "La_at_the_top": {"height_A": 0.53, "neighbours_A": {"O": [2.23, 2.27, 2.28, 2.31, 2.39, 2.45, 2.72]}, "next_atom_beyond_those_A": 3.07, "Voronoi_volume_A3": 12.3, "Bader_charge_e": 1.99}, "levels": {"r²SCAN": {"highest_filled": {"eV": 0.27, "share_near_the_defect": 0.0}, "lowest_empty": {"eV": 3.48, "share_near_the_defect": 0.94}}, "HSE06": {"highest_filled": {"eV": 0.29, "share_near_the_defect": 0.0}, "lowest_empty": {"eV": 4.46, "share_near_the_defect": 0.94}}}, "top_over_its_two_ends_eV": {"r²SCAN": [0.18, 1.81]}, "top_over_the_lowest_form_eV": {"r²SCAN": 2.65}}, {"hop": 4, "between_forms": ["D", "F"], "atoms_that_move_A": [["Hf", 1.36], ["O", 1.29], ["Hf", 1.15], ["O", 1.15], ["O", 1.11], ["Hf", 0.99], ["O", 0.93]], "Hf_at_the_top": {"height_A": 0.06, "neighbours_A": {"O": [1.98, 1.99, 2.01, 2.09, 2.11]}, "next_atom_beyond_those_A": 2.41, "Voronoi_volume_A3": 9.3, "Bader_charge_e": 2.5}, "levels": {"r²SCAN": {"highest_filled": {"eV": 0.28, "share_near_the_defect": 0.0}, "lowest_empty": {"eV": 2.92, "share_near_the_defect": 0.94}}, "HSE06": {"highest_filled": {"eV": 0.31, "share_near_the_defect": 0.0}, "lowest_empty": {"eV": 3.9, "share_near_the_defect": 0.94}}}, "top_over_its_two_ends_eV": {"r²SCAN": [1.63, 1.01]}, "top_over_the_lowest_form_eV": {"r²SCAN": 2.94}}], "lowest_route_along_[010]": {"hops_in_a_repeat": 7, "repeat_A": {"[010]": 5.18, "[-101]": 0.0}, "highest_hop": 4, "migration_barrier_eV": {"r²SCAN": 2.94, "HSE06": 3.01, "DD-PBE0": 2.99, "PBEsol": 2.81}}, "lowest_route_along_[-101]": {"hops_in_a_repeat": 26, "repeat_A": {"[010]": 0.0, "[-101]": 7.94}, "highest_hop": 3, "migration_barrier_eV": {"r²SCAN": 2.65, "HSE06": 2.72, "DD-PBE0": 2.7, "PBEsol": 2.49}}}], "result": {"in the perfect crystal": {"migration_barrier_eV": {"r²SCAN": 2.54, "HSE06": 2.61, "DD-PBE0": 2.61, "PBEsol": 2.36}}, "along [010]": {"migration_barrier_eV": {"r²SCAN": 2.94, "HSE06": 3.01, "DD-PBE0": 2.99, "PBEsol": 2.81}}, "along [-101]": {"migration_barrier_eV": {"r²SCAN": 2.65, "HSE06": 2.72, "DD-PBE0": 2.7, "PBEsol": 2.49}}, "easiest_direction_less_the_perfect_crystal_eV": {"r²SCAN": 0.11, "HSE06": 0.11, "DD-PBE0": 0.1, "PBEsol": 0.14}, "agreement": "The methods agree on the sign. In r²SCAN, HSE06, DD-PBE0 and PBEsol the migration barrier is higher along the boundary. They span 0.04 eV, or 29% of the largest. A charged cell gives no segregation energy, so this doesn't say whether the boundary carries more or less than the crystal. A barrier can be higher only because the defect is bound.", "log10_rates": {"about": "The common logarithm of (kT/h) exp(−E/kT), per second, with that migration barrier as E. The prefactor is assumed, and entropies and correlation are left out, so it may be off by a few powers of ten. It's for a defect that is already there.", "at_400_C": {"easiest direction": {"r²SCAN": -6.7, "HSE06": -7.2, "DD-PBE0": -7.1, "PBEsol": -5.5, "spread": 1.7}, "perfect crystal": {"r²SCAN": -5.9, "HSE06": -6.4, "DD-PBE0": -6.4, "PBEsol": -4.5, "spread": 1.9}}, "at_1000_C": {"easiest direction": {"r²SCAN": 2.9, "HSE06": 2.7, "DD-PBE0": 2.7, "PBEsol": 3.6, "spread": 0.9}, "perfect crystal": {"r²SCAN": 3.4, "HSE06": 3.1, "DD-PBE0": 3.1, "PBEsol": 4.1, "spread": 1.0}}}}, "structures": {"of": "La as an interstitial, or on a site beside an interstitial Hf atom, at the boundary, relaxed in r²SCAN", "cell_A": [[5.1817, 7.9432, 0.0], [-5.1817, 7.9432, 0.0], [0.0, 0.0, 33.8204]], "boundary_at_z_A": 16.91, "symbols": "O O O O O O O O O O O O O O O O O O O O O O O O Hf Hf Hf Hf Hf Hf Hf Hf Hf Hf Hf Hf O O O O O O O O O O O O O O O O O O O O O O O O O O O O O O O O O O O O O O O O O O O O O O O O O O O O O O O O O O O O O O O O O O O O O O O O O O O O O O O O O O O O O O O O O O O O O O O O O O O O O O O O O O O O O O O O O O O O O O O O O O O O O O O O O O O O O O O O Hf Hf Hf Hf Hf Hf Hf Hf Hf Hf Hf Hf Hf Hf Hf Hf Hf Hf Hf Hf Hf Hf Hf Hf Hf Hf Hf Hf Hf Hf Hf Hf Hf Hf Hf Hf Hf Hf Hf Hf Hf Hf Hf Hf Hf Hf Hf Hf Hf Hf Hf Hf Hf Hf Hf Hf Hf Hf Hf Hf Hf Hf Hf Hf Hf Hf Hf Hf La", "lowest_form_A": [[1.34, 6.0, 0.19], [4.13, 1.2, 0.31], [3.58, 6.89, 1.5], [1.24, 3.82, 1.57], [3.8, 3.7, 1.83], [1.56, 0.46, 1.91], [1.56, 4.44, 31.91], [3.8, 7.67, 31.99], [1.24, 7.79, 32.25], [3.58, 2.91, 32.32], [4.13, 5.17, 33.51], [1.34, 2.02, 33.63], [1.34, 13.94, 0.19], [4.13, 9.14, 0.31], [3.58, 14.83, 1.5], [1.24, 11.76, 1.57], [3.8, 11.64, 1.83], [1.56, 8.41, 1.91], [1.56, 12.38, 31.91], [3.8, 15.61, 31.99], [1.24, 15.74, 32.25], [3.58, 10.86, 32.32], [4.13, 13.11, 33.51], [1.34, 9.97, 33.63], [2.46, 0.02, 0.13], [4.99, 5.44, 1.63], [0.19, 2.0, 1.74], [0.19, 5.97, 32.08], [4.99, 1.47, 32.19], [2.46, 3.99, 33.69], [2.46, 7.96, 0.13], [4.99, 13.39, 1.63], [0.19, 9.94, 1.74], [0.19, 13.91, 32.08], [4.99, 9.41, 32.19], [2.46, 11.93, 33.69], [4.17, 1.0, 3.12], [1.26, 5.87, 3.15], [3.91, 5.64, 3.64], [0.94, 2.59, 3.68], [3.49, 3.0, 4.78], [1.29, 7.91, 4.81], [3.82, 7.69, 5.3], [1.67, 4.71, 5.34], [4.27, 5.0, 6.45], [1.22, 2.02, 6.49], [3.88, 1.78, 6.97], [0.83, 6.78, 7.02], [3.4, 7.03, 8.12], [1.28, 4.07, 8.16], [3.8, 3.83, 8.65], [1.66, 0.88, 8.69], [4.27, 1.12, 9.79], [1.19, 6.12, 9.83], [3.85, 5.88, 10.32], [0.82, 2.91, 10.35], [3.39, 3.18, 11.46], [1.26, 0.22, 11.5], [3.78, 0.01, 12.0], [1.57, 4.91, 12.0], [4.18, 5.32, 13.12], [1.15, 2.25, 13.19], [3.8, 2.08, 13.71], [0.9, 6.9, 13.66], [3.48, 7.42, 14.88], [1.19, 4.24, 14.82], [3.8, 4.17, 15.27], [1.4, 0.93, 15.36], [1.22, 6.34, 16.36], [3.68, 1.86, 16.71], [3.88, 6.11, 17.0], [0.98, 3.01, 17.07], [2.0, 4.85, 18.48], [3.51, 0.33, 18.6], [1.06, 0.5, 18.3], [3.77, 3.22, 19.18], [1.1, 2.84, 19.86], [4.0, 6.01, 20.1], [1.39, 6.22, 20.7], [4.51, 1.19, 20.71], [1.71, 1.01, 21.78], [3.98, 3.99, 21.83], [1.39, 4.11, 22.2], [3.62, 7.27, 22.29], [1.03, 6.83, 23.48], [3.98, 1.94, 23.49], [1.3, 2.18, 23.98], [4.35, 5.17, 24.01], [1.75, 4.84, 25.12], [3.91, 7.83, 25.16], [1.38, 0.13, 25.68], [3.51, 3.08, 25.69], [0.92, 2.81, 26.8], [3.96, 5.78, 26.84], [1.3, 6.0, 27.32], [4.34, 1.05, 27.36], [1.71, 0.74, 28.48], [3.87, 3.72, 28.51], [1.34, 3.95, 29.0], [3.54, 6.98, 29.04], [0.98, 6.55, 30.14], [3.94, 1.68, 30.17], [1.28, 1.9, 30.67], [4.19, 4.98, 30.69], [4.17, 8.95, 3.12], [1.26, 13.82, 3.15], [3.91, 13.58, 3.64], [0.94, 10.53, 3.68], [3.49, 10.94, 4.78], [1.29, 15.85, 4.81], [3.81, 15.63, 5.3], [1.67, 12.65, 5.34], [4.26, 12.94, 6.45], [1.22, 9.97, 6.49], [3.88, 9.73, 6.98], [0.84, 14.72, 7.02], [3.4, 14.98, 8.12], [1.28, 12.01, 8.16], [3.8, 11.77, 8.66], [1.66, 8.82, 8.69], [4.26, 9.06, 9.79], [1.2, 14.06, 9.84], [3.84, 13.82, 10.32], [0.83, 10.84, 10.36], [3.38, 11.12, 11.49], [1.26, 8.16, 11.51], [3.78, 7.94, 12.02], [1.56, 12.83, 12.03], [4.12, 13.23, 13.12], [1.15, 10.17, 13.24], [3.8, 9.96, 13.7], [0.96, 14.84, 13.67], [3.59, 15.48, 14.8], [1.21, 12.16, 14.96], [3.76, 12.0, 15.33], [1.4, 8.91, 15.44], [1.19, 14.28, 16.51], [3.95, 9.6, 16.63], [3.73, 14.0, 16.82], [0.93, 10.85, 17.17], [1.42, 13.04, 18.6], [3.72, 8.1, 18.6], [1.3, 8.21, 18.5], [3.56, 11.72, 18.58], [1.25, 10.78, 20.1], [3.88, 13.95, 20.36], [1.31, 14.36, 20.64], [4.17, 9.45, 20.56], [1.72, 8.87, 21.82], [3.93, 11.9, 21.78], [1.4, 12.19, 22.24], [3.61, 15.18, 22.49], [0.98, 14.86, 23.48], [3.98, 9.87, 23.47], [1.32, 10.11, 23.96], [4.39, 13.04, 24.03], [1.75, 12.8, 25.1], [3.9, 15.77, 25.18], [1.38, 8.07, 25.65], [3.49, 11.02, 25.68], [0.93, 10.76, 26.8], [3.96, 13.72, 26.84], [1.3, 13.94, 27.32], [4.33, 8.99, 27.36], [1.71, 8.68, 28.48], [3.87, 11.66, 28.51], [1.34, 11.9, 29.0], [3.55, 14.93, 29.04], [0.98, 14.5, 30.14], [3.94, 9.62, 30.17], [1.28, 9.85, 30.67], [4.19, 12.92, 30.69], [2.8, 7.46, 3.34], [2.37, 4.04, 3.42], [4.93, 1.58, 4.98], [0.19, 6.08, 5.09], [2.78, 3.62, 6.66], [2.33, 0.2, 6.75], [4.91, 5.67, 8.32], [0.17, 2.24, 8.41], [2.75, 7.72, 9.99], [2.3, 4.29, 10.06], [4.9, 1.83, 11.66], [0.14, 6.34, 11.73], [2.72, 3.89, 13.28], [2.28, 0.49, 13.38], [4.92, 5.97, 14.96], [0.06, 2.44, 15.13], [2.68, 7.99, 16.72], [2.32, 4.7, 16.53], [-2.84, 10.12, 18.32], [5.31, 1.9, 18.76], [2.55, 4.47, 20.42], [2.8, 7.84, 20.5], [0.2, 2.36, 22.01], [5.08, 5.86, 22.16], [2.42, 0.38, 23.8], [2.87, 3.77, 23.83], [0.28, 6.23, 25.42], [5.02, 1.72, 25.5], [2.4, 4.18, 27.07], [2.86, 7.62, 27.17], [0.24, 2.13, 28.74], [4.98, 5.56, 28.83], [2.39, 0.07, 30.41], [2.82, 3.5, 30.49], [2.8, 15.4, 3.34], [2.37, 11.98, 3.42], [4.93, 9.52, 4.98], [0.19, 14.03, 5.09], [2.77, 11.56, 6.66], [2.33, 8.14, 6.75], [4.9, 13.62, 8.32], [0.17, 10.18, 8.42], [2.75, 15.67, 9.98], [2.3, 12.23, 10.09], [4.88, 9.77, 11.64], [0.16, 14.28, 11.73], [2.68, 11.78, 13.34], [2.27, 8.38, 13.44], [4.85, 13.84, 14.92], [0.04, 10.4, 15.22], [2.67, 15.75, 16.55], [2.27, 12.38, 16.84], [0.09, 14.52, 18.52], [4.59, 10.0, 18.61], [2.38, 12.46, 20.35], [2.94, 15.78, 20.7], [0.3, 10.31, 22.06], [5.06, 13.72, 22.2], [2.44, 8.28, 23.74], [2.86, 11.71, 23.82], [0.27, 14.18, 25.41], [5.01, 9.68, 25.5], [2.4, 12.13, 27.06], [2.86, 15.56, 27.18], [0.24, 10.07, 28.74], [4.98, 13.5, 28.83], [2.39, 8.01, 30.4], [2.82, 11.44, 30.49], [0.07, 6.18, 18.57]], "top_of_the_easiest_route_A": [[1.34, 6.0, 0.19], [4.13, 1.2, 0.31], [3.58, 6.89, 1.5], [1.24, 3.82, 1.57], [3.8, 3.7, 1.83], [1.56, 0.46, 1.91], [1.56, 4.44, 31.91], [3.8, 7.67, 31.99], [1.24, 7.79, 32.25], [3.58, 2.91, 32.32], [4.13, 5.17, 33.51], [1.34, 2.02, 33.63], [1.34, 13.94, 0.19], [4.13, 9.14, 0.31], [3.58, 14.83, 1.5], [1.24, 11.76, 1.57], [3.8, 11.64, 1.83], [1.56, 8.41, 1.91], [1.56, 12.38, 31.91], [3.8, 15.61, 31.99], [1.24, 15.74, 32.25], [3.58, 10.86, 32.32], [4.13, 13.11, 33.51], [1.34, 9.97, 33.63], [2.46, 0.02, 0.13], [4.99, 5.44, 1.63], [0.19, 2.0, 1.74], [0.19, 5.97, 32.08], [4.99, 1.47, 32.19], [2.46, 3.99, 33.69], [2.46, 7.96, 0.13], [4.99, 13.39, 1.63], [0.19, 9.94, 1.74], [0.19, 13.91, 32.08], [4.99, 9.41, 32.19], [2.46, 11.93, 33.69], [4.19, 1.01, 3.14], [1.27, 5.87, 3.16], [3.93, 5.65, 3.66], [0.97, 2.58, 3.68], [3.54, 3.02, 4.8], [1.33, 7.92, 4.83], [3.86, 7.7, 5.32], [1.7, 4.71, 5.36], [4.32, 5.03, 6.49], [1.28, 2.04, 6.51], [3.95, 1.82, 7.01], [0.91, 6.79, 7.04], [3.48, 7.06, 8.15], [1.36, 4.1, 8.19], [3.88, 3.86, 8.69], [1.74, 0.91, 8.73], [4.36, 1.16, 9.85], [1.3, 6.16, 9.87], [3.97, 5.9, 10.37], [0.93, 2.95, 10.38], [3.52, 3.21, 11.51], [1.37, 0.22, 11.57], [3.9, 0.0, 12.05], [1.78, 5.0, 12.07], [4.32, 5.29, 13.24], [1.29, 2.31, 13.15], [3.96, 2.0, 13.73], [0.98, 7.01, 13.72], [3.55, 7.46, 14.95], [1.39, 4.28, 14.9], [3.93, 4.05, 15.41], [1.72, 1.21, 15.3], [1.3, 6.42, 16.48], [4.42, 1.38, 16.64], [3.85, 5.99, 17.1], [0.79, 3.1, 17.07], [1.54, 5.1, 18.58], [3.61, -0.16, 18.48], [1.06, 0.33, 19.16], [3.43, 3.34, 18.45], [0.95, 2.89, 20.03], [3.87, 5.94, 20.1], [1.22, 6.25, 20.65], [4.18, 1.37, 20.48], [1.6, 0.94, 21.78], [3.82, 3.94, 21.74], [1.3, 4.16, 22.23], [3.46, 7.2, 22.29], [0.89, 6.86, 23.45], [3.88, 1.91, 23.43], [1.22, 2.14, 23.96], [4.26, 5.11, 23.97], [1.67, 4.83, 25.1], [3.82, 7.8, 25.13], [1.3, 0.09, 25.63], [3.43, 3.06, 25.66], [0.86, 2.79, 26.78], [3.9, 5.76, 26.81], [1.24, 5.98, 27.3], [4.28, 1.03, 27.34], [1.67, 0.72, 28.47], [3.83, 3.72, 28.5], [1.3, 3.93, 28.99], [3.5, 6.97, 29.02], [0.95, 6.55, 30.14], [3.91, 1.67, 30.16], [1.26, 1.9, 30.66], [4.18, 4.97, 30.69], [4.19, 8.96, 3.13], [1.27, 13.82, 3.16], [3.93, 13.6, 3.66], [0.97, 10.53, 3.68], [3.54, 10.96, 4.8], [1.33, 15.87, 4.83], [3.86, 15.64, 5.32], [1.7, 12.66, 5.36], [4.32, 12.97, 6.48], [1.28, 9.98, 6.52], [3.95, 9.76, 7.0], [0.91, 14.73, 7.05], [3.49, 15.01, 8.15], [1.36, 12.04, 8.19], [3.87, 11.8, 8.68], [1.74, 8.85, 8.73], [4.37, 9.09, 9.81], [1.29, 14.09, 9.88], [3.96, 13.85, 10.35], [0.92, 10.91, 10.41], [3.5, 11.15, 11.47], [1.38, 8.25, 11.56], [3.88, 7.93, 12.04], [1.73, 12.96, 12.1], [4.42, 13.17, 13.1], [1.3, 10.35, 13.32], [3.97, 9.95, 13.64], [0.93, 14.98, 13.83], [3.51, 15.1, 14.88], [1.57, 12.85, 15.46], [3.89, 11.94, 15.18], [1.67, 9.03, 15.41], [0.68, 15.24, 16.75], [3.86, 9.79, 16.79], [4.14, 13.5, 17.06], [1.08, 10.87, 17.19], [1.76, 13.28, 18.18], [3.73, 8.04, 18.61], [1.19, 8.19, 18.64], [3.5, 11.42, 18.91], [0.92, 11.01, 19.98], [3.92, 13.91, 20.17], [1.23, 14.11, 20.58], [4.06, 9.37, 20.7], [1.54, 8.87, 21.71], [3.8, 11.92, 21.8], [1.28, 12.09, 22.25], [3.47, 15.14, 22.32], [0.88, 14.79, 23.42], [3.88, 9.86, 23.47], [1.22, 10.07, 23.92], [4.28, 13.04, 24.01], [1.66, 12.77, 25.1], [3.82, 15.75, 25.14], [1.31, 8.04, 25.63], [3.42, 11.0, 25.67], [0.86, 10.74, 26.78], [3.9, 13.7, 26.82], [1.24, 13.93, 27.3], [4.28, 8.97, 27.34], [1.67, 8.66, 28.47], [3.83, 11.66, 28.5], [1.3, 11.88, 28.99], [3.51, 14.92, 29.02], [0.95, 14.49, 30.13], [3.91, 9.61, 30.17], [1.26, 9.84, 30.66], [4.18, 12.92, 30.69], [2.82, 7.47, 3.34], [2.38, 4.04, 3.43], [4.97, 1.59, 5.0], [0.23, 6.1, 5.1], [2.84, 3.65, 6.67], [2.39, 0.22, 6.78], [4.99, 5.7, 8.35], [0.25, 2.28, 8.43], [2.85, 7.75, 10.02], [2.41, 4.32, 10.12], [5.02, 1.86, 11.71], [0.28, 6.39, 11.76], [2.85, 3.86, 13.34], [2.41, 0.46, 13.47], [4.88, 5.97, 15.09], [0.21, 2.51, 15.07], [2.73, 7.92, 16.77], [2.36, 4.59, 16.85], [0.04, 6.46, 18.66], [5.1, 1.97, 18.64], [2.33, 4.36, 20.31], [2.69, 7.78, 20.48], [0.18, 2.36, 22.04], [4.93, 5.78, 22.13], [2.33, 0.32, 23.72], [2.77, 3.74, 23.8], [0.2, 6.21, 25.39], [4.94, 1.7, 25.47], [2.35, 4.16, 27.04], [2.79, 7.6, 27.14], [0.2, 2.11, 28.72], [4.94, 5.55, 28.82], [2.37, 0.06, 30.39], [2.8, 3.49, 30.48], [2.82, 15.41, 3.34], [2.38, 11.99, 3.43], [4.97, 9.53, 5.0], [0.23, 14.04, 5.1], [2.83, 11.59, 6.67], [2.39, 8.16, 6.78], [4.99, 13.64, 8.34], [0.24, 10.22, 8.45], [2.85, 15.69, 10.02], [2.4, 12.28, 10.09], [5.02, 9.77, 11.66], [0.23, 14.32, 11.82], [2.89, 11.84, 13.26], [2.4, 8.47, 13.49], [5.11, 13.81, 14.96], [0.15, 10.36, 15.3], [2.42, 14.42, 16.42], [2.88, 11.63, 17.01], [0.12, 14.44, 18.68], [4.75, 9.86, 18.89], [2.37, 12.39, 20.37], [2.74, 15.76, 20.49], [0.14, 10.3, 21.97], [4.94, 13.74, 22.16], [2.33, 8.27, 23.7], [2.76, 11.68, 23.8], [0.19, 14.15, 25.37], [4.92, 9.65, 25.48], [2.34, 12.11, 27.05], [2.79, 15.54, 27.15], [0.2, 10.05, 28.71], [4.94, 13.49, 28.82], [2.37, 8.01, 30.39], [2.8, 11.43, 30.48], [2.29, 1.43, 17.44]]}, "notes_on_the_results": {"doubts": ["For La as an interstitial, or on a site beside an interstitial Hf atom, at the boundary: its highest hop along [010] moves 7 atoms at once, by 8.0 Å in all, in a cell only 9.5 Å wide, so its barrier may depend on that width.", "For La as an interstitial, or on a site beside an interstitial Hf atom, at the boundary: its highest hop along [-101] moves 7 atoms at once, by 8.0 Å in all, in a cell only 9.5 Å wide, so its barrier may depend on that width."]}, "run_times": ["search for forms and paths on the learned potential PET-MAD (241 atoms): 11,314 s on 16 vCPUs (AMD EPYC).", "r²SCAN relaxations of forms, paths and saddles in the DFT code, 63 runs (241 atoms): 25 to 370 s each on one H100.", "search for forms and paths on the learned potential PET-MAD, 15 runs (241 atoms): 3 to 18,171 s each on 8 vCPUs (AMD EPYC, AMD EPYC 9755, Intel Xeon).", "r²SCAN single point, with a search for lower electronic states, in the DFT code, 19 runs (240 to 241 atoms): 27 to 38 s each on one H100.", "HSE06 stresses of the perfect crystal, for its lattice, in the DFT code (12 atoms): 42 s on 16 vCPUs (AMD EPYC).", "HSE06 single point, with a search for lower electronic states, in the DFT code, 6 runs (240 to 241 atoms): 78 to 110 s each on one H100.", "r²SCAN electronic permittivity of the perfect crystal (12 atoms): 29 s on 16 vCPUs (AMD EPYC).", "DD-PBE0 stresses of the perfect crystal, for its lattice, in the DFT code (12 atoms): 34 s on 16 vCPUs (AMD EPYC).", "DD-PBE0 single point, with a search for lower electronic states, in the DFT code, 5 runs (241 atoms): 91 to 105 s each on one H100.", "PBEsol stresses of the perfect crystal, for its lattice, in the DFT code (12 atoms): 10 s on 16 vCPUs (AMD EPYC).", "PBEsol single point, with a search for lower electronic states, in the DFT code, 6 runs (240 to 241 atoms): 17 to 25 s each on one H100.", "DD-PBE0 single point, with a search for lower electronic states, in the DFT code, 2 runs (240 atoms): 86 to 99 s each on one H200.", "r²SCAN band edges of the perfect crystal (12 atoms): 5 s on 16 vCPUs (AMD EPYC).", "HSE06 band edges of the perfect crystal (12 atoms): 14 s on 16 vCPUs (AMD EPYC).", "DD-PBE0 band edges of the perfect crystal (12 atoms): 16 s on 16 vCPUs (AMD EPYC).", "PBEsol band edges of the perfect crystal (12 atoms): 4 s on 16 vCPUs (AMD EPYC).", "r²SCAN relaxations of forms, paths and saddles in the DFT code, 70 runs (241 atoms): 139 to 2,853 s each on 16 vCPUs (AMD EPYC 9755, Intel Xeon 6975P-C, Intel Xeon Platinum 8259CL, Intel Xeon Platinum 8488C).", "HSE06 single point, with a search for lower electronic states, in the DFT code (240 atoms): 86 s on one H200.", "PBEsol single point, with a search for lower electronic states, in the DFT code (240 atoms): 21 s on one H200."]}